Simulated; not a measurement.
{"formula": "Nb4AgGaC2", "space_group": "P-6m2", "property": "plasma frequency and Fermi velocity", "method": {"name": "r²SCAN", "program": "The DFT code and BoltzTraP2 26.3.1", "known_error": "In our tests on 28 metals, its plasma frequencies missed the measured ones by 13% in the median and were mostly too high, most of all in the magnets Fe and FeSn, at 1.7 and 2.6 times the measured."}, "notes": ["BoltzTraP2 interpolated the bands from 144 irreducible k-points. The sums over the Fermi surface are at 300 K, without spin–orbit coupling. The plasma frequency is Drude's, unscreened. All electrons are taken to have one mean free path λ, which isn't calculated. Correlations that make electrons heavier are left out."], "values": {"plasma_frequency_eV": 3.6, "rms_fermi_velocity_1e5_m_per_s": 3.96, "resistivity_times_mean_free_path_1e-16_ohm_m2": 16.3, "lowest_plasma_frequency_eV": 1.75, "highest_plasma_frequency_eV": 4.22, "resistivity_times_mean_free_path_along_best_axis_1e-16_ohm_m2": 11.9, "resistivity_times_mean_free_path_along_worst_axis_1e-16_ohm_m2": 64.4}, "structure": {"cell": {"a": 3.139, "c": 13.901}, "sites": [["Nb", "2g", 0, 0, 0.3435], ["Nb", "2h", "1/3", "2/3", 0.1704], ["Ag", "1a", 0, 0, 0], ["Ga", "1d", "1/3", "2/3", 0.5], ["C", "2i", "2/3", "1/3", 0.2549]], "relaxed_in": "r²SCAN", "starting_structure": "a calculated one from the Open Quantum Materials Database"}, "ground_state": {"method": "r²SCAN", "program": "dft", "energy_above_hull_meV_per_atom": 106, "magnetic_order": "none"}, "notes_on_the_results": {"notes": ["The plasma frequency is 4.22 eV in the ab plane and 1.75 along c, with a root mean square of 3.60. On their own k-mesh, these sums have 0.47 states per eV and atom at the Fermi level.", "The resistivity times λ is 11.9 × 10⁻¹⁶ Ω m² in the ab plane and 64.4 along c, with a harmonic mean of 16.3."]}, "run_times": {"this_property": ["r²SCAN single point with band energies, 2 runs (8 atoms, 441 k-points): 20 s (bands at 81 k-points) and 34 s (bands at 144 k-points) on 4 vCPUs (Intel Xeon).", "r²SCAN single point with band energies (8 atoms, 441 k-points, bands at 320 k-points): 14 s on 16 vCPUs (AMD EPYC).", "BoltzTraP2, band interpolation and Boltzmann transport, 2 runs (8 atoms, 5 bands): 4 s (81 irreducible k-points) and 6 s (144 irreducible k-points) on 4 vCPUs (AMD EPYC).", "Together these used 8.0 vCPU-minutes."]}}